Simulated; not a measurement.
{"formula": "Ag8GeS6", "space_group": "Pna2_1", "property": "Bader charges", "method": {"name": "r²SCAN, with Bader's analysis of the density", "program": "our DFT code", "known_error": "In our tests on over 100 crystals, our DFT code's and VASP's mean charges of an element differed by 0.01 e in the median, and by about 0.3 e at most, in perchlorates, where our DFT code's match a calculation with all the electrons."}, "notes": ["Sites are numbered by element in the order of the structure's list, and are given only where an element's atoms differ by 0.05 e or more.", "A Bader charge is not an oxidation state: in a salt it's usually smaller, and in an alloy it also counts how the atoms share the space.", "Our own script averages the atoms' charges, and gives any maximum of the density on a bond between two like atoms of a non-metal or metalloid to those atoms.", "The remaining notes are on the crystal's structure and ground state.", "r²SCAN puts Cu's and Ag's filled d levels too high, so such a compound's gap is typically 0.6 to 1.1 eV too narrow, and can close."], "values": {"mean_charges_e": {"Ag": 0.4, "Ge": 1.43, "S": -0.77}, "charges_of_unlike_sites_e": {"Ag1": 0.42, "Ag2": 0.41, "Ag3": 0.41, "Ag4": 0.38, "Ag5": 0.38, "Ag6": 0.4, "Ag7": 0.41, "Ag8": 0.36, "S1": -0.79, "S2": -0.7, "S3": -0.74, "S4": -0.79, "S5": -0.79, "S6": -0.79}, "mean_basin_volumes_Å3": {"Ag": 19.3, "Ge": 12.4, "S": 22.5}}, "structure": {"cell": {"a": 15.187, "b": 7.489, "c": 10.618}, "sites": [["Ag", "4a", 0.0137, 0.0175, 0], ["Ag", "4a", 0.059, 0.2337, 0.2236], ["Ag", "4a", 0.0683, 0.5725, 0.9048], ["Ag", "4a", 0.0911, 0.6064, 0.5825], ["Ag", "4a", 0.1324, 0.2698, 0.7582], ["Ag", "4a", 0.2234, 0.0057, 0.9714], ["Ag", "4a", 0.2305, 0.8765, 0.5755], ["Ag", "4a", 0.2407, 0.6353, 0.7945], ["Ge", "4a", 0.1234, 0.7317, 0.2372], ["S", "4a", 0.004, 0.7274, 0.1164], ["S", "4a", 0.1139, 0.8259, 0.7549], ["S", "4a", 0.1204, 0.2709, -0.0056], ["S", "4a", 0.1217, 0.4942, 0.3631], ["S", "4a", 0.1276, 0.9727, 0.3612], ["S", "4a", 0.2402, 0.7286, 0.1125]], "relaxed_in": "r²SCAN", "starting_structure": "a measured one from the Crystallography Open Database"}, "ground_state": {"method": "r²SCAN", "program": "our DFT code", "energy_above_hull_meV_per_atom": 0, "magnetic_order": "none"}, "run_times": {"this_property": ["Our DFT code, r²SCAN single point with Bader charges (60 atoms, 36 k-points): 2.4 min on 16 vCPUs (AMD EPYC)."]}}